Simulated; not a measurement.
{"formula": "NaSm3Ti2Sb2O14", "space_group": "C2/m", "property": "refractive index and optical absorption", "method": {"name": "r²SCAN by independent particles, moved to HSE06's gap, without excitons, local fields, phonons or spin–orbit coupling", "program": "our DFT code", "known_error": "We have no test with 4f electrons held in the core, and in our tests on 54 other crystals with direct gaps over 1.2 eV, it missed the refractive index measured below the gap by 3% on average."}, "notes": ["If p, d or f levels of Sb form a band edge, spin–orbit coupling mixes them, which can brighten a weak or forbidden transition, though not one that parity forbids, and can shrink the spread between polarisations. The 4f electrons of Sm are held in the core, so every transition from or to them is missing, and the real crystal can absorb light below these onsets.", "The onsets share the error of HSE06's gap. In our tests on 35 oxides of early transition metals to which it gave over 4 eV, HSE06's gap was always wider than the measured one, mostly an edge of absorption, by 1.0 eV on average.", "The remaining notes are on the crystal's structure and ground state.", "Sm is calculated as trivalent, with its 4f electrons held in the core, so their moment and levels are left out. Its PAW file is pslibrary's, regenerated with an added f projector that was set by agreement with VASP.", "Sm's empty 4f level may really lie below the conduction band, and narrow the gap.", "The gap in r²SCAN is usually too narrow, unless a real 4f level lies inside it.", "The ground state's values with spin–orbit coupling are our DFT code's without it, plus the changes that VASP finds in r²SCAN, since our DFT code can't add it with our PAW files that hold 4f electrons in the core."], "structure": {"cell": {"a": 12.502, "b": 7.36, "c": 7.217, "beta": 124.5}, "sites": [["Na", "2a", 0, 0, 0], ["Sm", "2c", 0, 0, 0.5], ["Sm", "4e", 0.25, 0.25, 0], ["Ti", "2b", 0, 0.5, 0], ["Ti", "2d", 0, 0.5, 0.5], ["Sb", "4f", 0.25, 0.25, 0.5], ["O", "4i", 0.1284, 0, 0.8736], ["O", "4i", 0.1738, 0, 0.4286], ["O", "4i", 0.4292, 0, 0.1819], ["O", "8j", 0.1235, 0.2999, 0.5756], ["O", "8j", 0.1297, 0.3092, 0.1797]], "relaxed_in": "r²SCAN", "starting_structure": "a calculated one from the Alexandria database"}, "values": {"refractive_index_at_long_wavelengths": 2.04, "electronic_permittivity": 4.16, "refractive_index_at_589_nm": 2.09, "refractive_index_at_589_nm_by_polarisation": {"along a": 2.06, "along b": 2.07, "perpendicular to the ab plane": 2.13}, "birefringence_at_long_wavelengths": 0.063, "birefringence_at_589_nm": 0.071, "abbe_number": 29, "onset_of_direct_absorption_at_1_per_μm_eV": 4.48, "onset_above_band_gap_eV": 0.43, "onset_of_direct_absorption_at_10_per_μm_eV": 4.95, "direct_absorption_at_589_nm_per_μm": 0, "efficiency_of_an_ideal_solar_cell_0.5_μm_thick_by_direct_absorption_percent": 0.0}, "ground_state": {"method": "r²SCAN", "program": "our DFT code", "energy_above_hull_meV_per_atom": 0, "magnetic_order_without_4f_moments": "none"}, "notes_on_the_results": {"notes": ["Every transition is moved up by 1.15 eV, which makes the least direct gap 4.05 eV, as in HSE06. That is also its band gap.", "The transition across r²SCAN's least direct gap, at Γ, is forbidden or nearly so: its Kane energy 2|p|²/m is under 0.01 eV. The first transition at that point whose mean Kane energy is 1 eV or more lies 1.36 eV higher.", "Direct absorption that is under 1 per μm, but can still matter in a thick piece, begins at the least direct gap of 4.05 eV.", "Some polarisation reaches 1 per μm at 4.41 eV, and at 4.54 eV all of them do, a spread of 0.13 eV. The first polarisation lies nearly perpendicular to the ab plane and the last at 7° from a, 80° apart.", "Up to 11 eV, the mean ε₂, smoothed by 0.1 eV, has peaks of 4.8 at 5.7 eV and 4.9 at 9.1 eV."]}, "run_times": {"this_property": ["Our DFT code, HSE06 single point with band energies (22 atoms, 45 k-points, bands at 6 k-points): 4.0 min on 16 vCPUs (AMD EPYC).", "Our DFT code, r²SCAN single point with independent-particle optics (22 atoms, 4×4×4 k-mesh, 177 bands, k·p interpolation between the k-points): 78 s on 4 vCPUs (AMD EPYC).", "Our DFT code, r²SCAN single point with independent-particle optics (22 atoms, 4×4×4 k-mesh, 1 k-point for the optics, 59 empty bands): 31 s on 4 vCPUs (AMD EPYC).", "Together these used 72 vCPU-minutes."]}}